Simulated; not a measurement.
{"formula": "MnTe2O5", "space_group": "Pbcn", "property": "lattice thermal conductivity", "of": {"temperature_K": 300}, "method": {"name": "the phonons' Boltzmann equation with three-phonon, four-phonon and isotope scattering but none by spins, and wave-like tunnelling between branches, on forces from r²SCAN+U", "program": "The DFT code, phono3py 4.13 and FourPhonon 1.3, with our own scripts for the force constants", "known_error": "In our test of r²SCAN near 300 K on 44 crystals that are bonded in three dimensions, it lay typically 13% above single crystals' measured values and 50% above polycrystals', and one in ten was off by a factor of 2. None of those was a metal or a magnet, or held hydrogen."}, "notes": ["The conductivity is a mean over directions, for the perfect lattice as it is at 0 K, whether or not that survives to this temperature.", "The force constants were fitted to the forces in 46 randomly displaced supercells, with Born charges found by perturbation theory with PBEsol+U, on the crystal as relaxed in that, with a U of 3.9 eV on Mn.", "The forces are those of the antiferromagnetic state that was calculated, at 0 K. Heat that the spins carry is left out, and so is their scattering of phonons. That scattering would lower the lattice's part, above all where the spins are disordered. In our test at 300 K, MnF₂, MnO and MnTe, and NiO and Fe₂O₃ with a U, came out at 0.7 to 1.4 times their measured conductivities, but Cr₂O₃ at 3.4 times.", "The strongest bonds set the cubic forces' share, which says little of a loosely held atom.", "The carriers' medians are weighted by the heat that each mode carries, and that of the free path needn't be the product of the other two. These medians follow whichever modes still carry the heat, so more scattering can raise them.", "Branches are counted from the lowest at each wavevector.", "The phonons' mesh has 175 wavevectors, and a listed mode's share of the heat is that of all its equivalent wavevectors together. The modes nearest Γ also stand for the longer waves that the mesh misses, so their shares, and those of the lowest frequencies, depend on the mesh.", "Tunnelling between branches is in the conductivity, and is left out of the shares of the heat and of the medians.", "The grains' walls are taken to scatter every phonon. The values by axis within one grain have the bulk crystal's tunnelling.", "An element's sites are numbered in the order in which the structure lists them.", "The heat capacity and the diffusivity too are the vibrations' alone.", "Wavevectors q are in the reciprocal axes of the conventional cell.", "The values leave out spin–orbit coupling.", "The remaining notes are on the crystal's structure and ground state.", "A real form can lie above another if it is made at high pressure or temperature. DFT can also misrank two forms, as r²SCAN puts rutile above anatase, and hcp Co above bcc.", "In our tests on oxides of divalent Mn or Ni, the gap in r²SCAN with a U was mostly too narrow, by up to 1.8 eV.", "r²SCAN+U can choose the wrong magnetic order, or give one to a crystal that really has none."], "values": {"conductivity_W_per_m_K": 1.8, "conductivity_by_axis_W_per_m_K": {"a": 2.1, "b": 1.7, "c": 1.7}, "isotopically_pure_conductivity_W_per_m_K": 1.8, "conductivity_in_100_nm_grains_W_per_m_K": 1.5, "conductivity_by_axis_within_one_100_nm_grain_W_per_m_K": {"a": 1.7, "b": 1.3, "c": 1.5}, "frequency_below_which_heat_is_carried_in_100_nm_grains_cm-1": {"50%": 46, "90%": 190}, "percent_of_heat_by_the_lowest_three_branches_in_100_nm_grains": 55, "lattice_thermal_diffusivity_mm2_per_s": 0.86, "isochoric_heat_capacity_MJ_per_m3_K": 2.14, "heat_carriers": {"median_free_path_nm": 19, "median_speed_km_per_s": 2.0, "median_lifetime_ps": 9.1, "percent_of_heat_capacity_that_carries_half_the_heat": 0.65}, "frequency_below_which_heat_is_carried_cm-1": {"50%": 37, "90%": 159}, "percent_of_heat_by_frequency_cm-1": {"0 to 50": 67, "50 to 100": 18, "100 to 150": 5, "150 to 200": 4, "200 to 250": 2, "250 to 300": 1, "over 300": 4}, "percent_of_heat_by_branch": {"1": 28, "2": 18, "3": 18, "4": 6, "5": 4, "6": 2, "7 to 96": 24}, "modes_that_carry_the_most_heat": [{"branch": 3, "at": "q = (0, 1/5, 0)", "equivalent_wavevectors": 2, "frequency_cm-1": 27, "speed_km_per_s": 4.3, "lifetime_ps": 37, "percent_of_heat": 5.8}, {"branch": 3, "at": "q = (1/5, 0, 0)", "equivalent_wavevectors": 2, "frequency_cm-1": 37, "speed_km_per_s": 3.8, "lifetime_ps": 20, "percent_of_heat": 4.3}, {"branch": 1, "at": "q = (1/5, 1/5, 0)", "equivalent_wavevectors": 4, "frequency_cm-1": 27, "speed_km_per_s": 2.4, "lifetime_ps": 25, "percent_of_heat": 3.2}, {"branch": 1, "at": "q = (0, 1/5, 1/7)", "equivalent_wavevectors": 4, "frequency_cm-1": 22, "speed_km_per_s": 2.2, "lifetime_ps": 34, "percent_of_heat": 3.1}, {"branch": 1, "at": "q = (1/5, 1/5, 1/7)", "equivalent_wavevectors": 8, "frequency_cm-1": 25, "speed_km_per_s": 1.9, "lifetime_ps": 20, "percent_of_heat": 2.8}, {"branch": 3, "at": "q = (0, 0, 1/7)", "equivalent_wavevectors": 2, "frequency_cm-1": 29, "speed_km_per_s": 3.4, "lifetime_ps": 19, "percent_of_heat": 2.6}, {"branch": 1, "at": "q = (1/5, 0, 1/7)", "equivalent_wavevectors": 4, "frequency_cm-1": 21, "speed_km_per_s": 1.9, "lifetime_ps": 30, "percent_of_heat": 2.3}, {"branch": 2, "at": "q = (1/5, 1/5, 1/7)", "equivalent_wavevectors": 8, "frequency_cm-1": 32, "speed_km_per_s": 2.0, "lifetime_ps": 14, "percent_of_heat": 2.2}], "heat_capacity_weighted_anharmonic_linewidth_percent_of_frequency": 3.6, "cubic_forces_at_classical_thermal_displacements_percent_of_harmonic": 17, "four_phonon_percent_of_heat_carrying_phonons_scattering": 10, "tunnelling_percent_of_conductivity": 21}, "structure": {"cell": {"a": 7.362, "b": 10.95, "c": 6.164}, "sites": [["Mn", "4c", 0, 0.0572, 0.25], ["Te", "8d", 0.1316, 0.3445, 0.0163], ["O", "4c", 0, 0.4347, 0.25], ["O", "8d", 0.1554, 0.0656, 0.5488], ["O", "8d", 0.1935, 0.2101, 0.1876]], "relaxed_in": "r²SCAN+U (U = 1.7 eV on Mn)", "starting_structure": "a measured one from the Crystallography Open Database"}, "ground_state": {"method": "r²SCAN+U", "program": "dft", "energy_above_hull_meV_per_atom": 13, "magnetic_order": "antiferromagnetic"}, "notes_on_the_results": {"notes": ["The conductivity would be 9% higher without four-phonon scattering, and unchanged in the relaxation-time approximation.", "Our own correction for the longest sound waves, which phono3py's mesh samples poorly, gives 13% of the conductivity.", "Tunnelling isn't calculated again for the mean values without four-phonon scattering, with one isotope of each element and in grains, but is held at 0.38 W/(m K).", "By the fitted force constants, the lowest optical mode at Γ is 31 cm⁻¹, moving the atoms mostly along c, with 75% of its kinetic energy on Te and 20% on O (12% on O1); and the lowest mode of the waves that double the cell, at q = (0, 1/2, 0), is 27 cm⁻¹, moving the atoms mostly along c, with 73% of its kinetic energy on Te and 19% on O. Under 40 cm⁻¹ the fit can be off by tens of cm⁻¹, and can hide a weak instability.", "A separate calculation of its harmonic spectrum, by frozen waves, found no imaginary mode at its own wavevectors.", "The remaining notes are on the crystal's structure and ground state.", "Another structure of this formula, a measured one (COD 9009835) in space group P4_2/nbc, lies 10 meV per atom below the crystal."]}, "run_times": {"this_property": ["Drawing of randomly displaced supercells: 2 s on 4 vCPUs (AMD EPYC).", "r²SCAN+U single point, 50 runs (spin-polarised): from 19 s (96 atoms, 2 k-points) to 3.2 min (160 atoms, 4 k-points) on 16 vCPUs, summing to 45 min.", "PBEsol+U single point, 2 runs (32 atoms, spin-polarised): 21 s (24 k-points) and 2.6 min (90 k-points) on 4 vCPUs.", "PBEsol+U relaxation (32 atoms, 24 k-points, spin-polarised, 7 steps): 57 s on 4 vCPUs (Intel Xeon 6975P-C).", "PBEsol+U single point with band energies, 3 runs (32 atoms, 90 k-points, spin-polarised): from 70 s (bands at 10 k-points) to 3.5 min (bands at 76 k-points) on 4 vCPUs (Intel Xeon), summing to 6.4 min.", "PBEsol+U DFPT permittivity and Born charges with their ground state (32 atoms, 36 k-points, 192-point k-mesh for the field's response in a reduced basis, spin-polarised): 8.6 min on 32 vCPUs (AMD EPYC).", "phono3py and FourPhonon, phonon Boltzmann transport with three-phonon scattering and randomly sampled four-phonon processes, after a fit of force constants to given forces (32 atoms, 175 three-phonon q-points): 7.2 min on 16 vCPUs (Intel Xeon).", "Together these used 19 vCPU-hours."]}}